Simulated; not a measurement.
{"formula": "Cu2U3S7", "space_group": "P6_3", "property": "orbital make-up of the electronic states", "method": {"name": "r²SCAN, with Löwdin's projections of the states", "program": "our DFT code", "known_error": "In our tests on 61 crystals, our DFT code and VASP agreed within 0.05 eV on a centre and 1 point on a share nine times in ten, but another choice of orbitals often changes a share by 10 to 60% of itself, and typically moves a centre by 0.1 eV, or by 0.3 for an early metal's d and 0.7 for a metal's p."}, "notes": ["Our DFT code projects the states on free atoms' orbitals, made orthogonal by Löwdin's method, and our own script averages over energy, so counts and shares are approximate.", "A shell's centre is the mean energy of the middle 80% of its filled states, over all its element's atoms, and its marks are the means around their 10% and 90% points. Its count includes its share of the bonds, so a formally empty shell has one too.", "Energies are from the valence-band top, and states are counted down to −12 eV, or −17 for U 6d and S 3p. A shell may have gaps between its marks, so its centre is a mean and needn't be a level. Weight in a distant band can pull a mark far out, and the centre too.", "In reality the 5f states of U are much changed by spin–orbit coupling and by correlation, which are left out, so their figures are only a rough guide.", "The shares of the highest filled and the lowest empty state are means over any states that are degenerate with them. Those within 0.3 eV can differ, since a flatter band nearby can outweigh that state.", "The rest of the states lies in shells that aren't named, such as most elements' outer s, or in no orbital, as between the atoms. Most metals' empty p shells aren't projected on, so their neighbours' counts and shares take in part of that weight.", "The d shell of U is wide enough to take in part of the neighbours' states, so its weight in the filled states can be too high.", "The remaining notes are on the crystal's structure and ground state.", "A partly filled 5f shell has several states in r²SCAN, and a calculation can end in one that is up to 0.1 eV per atom above the lowest, with another gap and another ranking of the magnetic orders.", "The ground state's moments on uranium are the spins alone, without the orbital moments that spin–orbit coupling brings. The real moments on uranium, and their order, may be quite different, or they may vanish.", "r²SCAN puts the filled 5f levels of uranium too high and the empty ones too low, so the real gap may be much wider than r²SCAN's.", "r²SCAN can choose the wrong magnetic order, or give one to a crystal that really has none."], "structure": {"cell": {"a": 9.772, "c": 5.745}, "sites": [["Cu", "2a", 0, 0, 0], ["Cu", "2b", "1/3", "2/3", 0.1509], ["U", "6c", 0.1506, 0.3803, 0.5374], ["S", "2b", "1/3", "2/3", 0.7573], ["S", "6c", 0.0852, 0.5695, 0.2888], ["S", "6c", 0.1067, 0.258, 0.0164]], "relaxed_in": "r²SCAN", "starting_structure": "a calculated one from the Materials Project"}, "values": {"filled_shells": {"Cu 3d": {"electrons_per_atom": 9.6, "centre_eV": -2.58, "lower_mark_eV": -4.3, "upper_mark_eV": -1.1}, "U 6d": {"electrons_per_atom": 2.3, "centre_eV": null, "lower_mark_eV": null, "upper_mark_eV": -1.6}, "U 5f": {"electrons_per_atom": 2.9, "centre_eV": -0.75, "lower_mark_eV": -2.9, "upper_mark_eV": -0.2}, "S 3p": {"electrons_per_atom": 4.5, "centre_eV": -3.34, "lower_mark_eV": -5.2, "upper_mark_eV": -1.2}}, "shares_within_0.3_eV_of_the_valence_band_top_percent": {"U 5f": 82, "S 3p": 11, "Cu 3d": 3, "U 6d": 3, "the rest": 1}, "shares_within_0.3_eV_of_the_conduction_band_bottom_percent": {"U 5f": 88, "S 3p": 5, "U 6d": 5, "Cu 3d": 1, "the rest": 2}, "shares_of_the_highest_filled_state_percent": {"U 5f": 65, "S 3p": 25, "Cu 3d": 7, "U 6d": 3, "the rest": 1}, "shares_of_the_lowest_empty_state_percent": {"U 5f": 87, "U 6d": 8, "S 3p": 3, "Cu 3d": 1, "the rest": 2}, "other_spins_edge_below_the_valence_band_top_eV": 0.21, "other_spins_edge_above_the_conduction_band_bottom_eV": 0.68, "top_and_bottom_have_opposite_spins": false}, "ground_state": {"method": "r²SCAN", "program": "our DFT code", "energy_above_hull_meV_per_atom": 0, "magnetic_order": "ferromagnetic"}, "notes_on_the_results": {"notes": ["Part of U 6d lies far down, among the s bands, which pull its lower mark down to −12.9 eV, and can pull its centre too, which comes out at −5.06 eV, so neither is given as a value."]}, "run_times": {"this_property": ["Our DFT code, r²SCAN single point with density of states (24 atoms, 80 k-points, 490-point k-mesh for the density of states, spin-polarised): 4.6 min on 16 vCPUs (AMD EPYC)."]}}